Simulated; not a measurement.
{"formula": "Pd3AuTe6", "space_group": "R3", "property": "electric field gradients and quadrupole couplings", "method": {"name": "r²SCAN+rVV10", "program": "our DFT code", "known_error": "These runs use's own PAW data, which differ from the ground state's."}, "notes": ["The gradients are for atoms at rest. Vzz is the tensor's principal value of largest size. A coupling is the size of eQVzz/h, for the isotope's tabulated quadrupole moment Q (Stone, IAEA, INDC(NDS)-0833, 2021). A site's number counts its element's sites in the structure's order.", "Spin–orbit coupling is left out, which can move the gradients at and beside Au and Te. In our tests it moved some heavy elements' by next to nothing, and Bi's in Bi₂Se₃ by over half."], "values": {"sites": {"Pd1": {"Vzz_1e21_V_per_m2": 0.19, "asymmetry": 0.0, "isotope": "105Pd", "quadrupole_coupling_size_MHz": 3.0, "highest_NQR_line_MHz": 0.9}, "Pd2": {"Vzz_1e21_V_per_m2": 0.34, "asymmetry": 0.0, "isotope": "105Pd", "quadrupole_coupling_size_MHz": 5.38, "highest_NQR_line_MHz": 1.61}, "Pd3": {"Vzz_1e21_V_per_m2": 0.42, "asymmetry": 0.0, "isotope": "105Pd", "quadrupole_coupling_size_MHz": 6.74, "highest_NQR_line_MHz": 2.02}, "Au": {"Vzz_1e21_V_per_m2": 3.95, "asymmetry": 0.0, "Vzz_axis": "along c", "isotope": "197Au", "quadrupole_coupling_size_MHz": 52.2, "highest_NQR_line_MHz": 26.1}, "Te1": {"Vzz_1e21_V_per_m2": -26.8, "asymmetry": 0.24}, "Te2": {"Vzz_1e21_V_per_m2": -29.1, "asymmetry": 0.24}}}, "structure": {"cell": {"a": 7.006, "c": 17.835}, "sites": [["Pd", "3a", 0, 0, 0], ["Pd", "3a", 0, 0, 0.1984], ["Pd", "3a", 0, 0, 0.5047], ["Au", "3a", 0, 0, 0.7055], ["Te", "9b", 0.014, 0.3058, 0.1015], ["Te", "9b", 0.0238, 0.668, 0.2665]], "relaxed_in": "r²SCAN+rVV10", "starting_structure": "a calculated one from the Alexandria database"}, "ground_state": {"method": "r²SCAN+rVV10", "program": "our DFT code", "energy_above_hull_meV_per_atom": 106, "magnetic_order": "none"}, "notes_on_the_results": {"notes": ["By Löwdin's projections in our DFT code, Au's d orbitals hold 9.60 electrons, and dxy + dx²−y² − (dxz + dyz)/2 − dz² is −0.03, with z along the axis of Vzz. These counts move charge from anions to cations, so they compare only between sites with like neighbours, and to about 0.03 electron. A positive imbalance makes Vzz more positive, but uneven p orbitals, which aren't counted, often outweigh it.", "The gradient at Pd1, Pd2 and Pd3 is what is left of large parts that cancel. In our repeats of gradients over 0.3 × 10²¹ V/m² that passed our other checks, our DFT code's and VASP's sizes differed by over a quarter at 3 of 36 sites of Pd.", "The gradient at Au is less sure than the known error says. Those of linear gold(I) were 11 to 38% too small, and those of square-planar gold(III) up to 1.9 mm/s off, most of all where the measured one is near zero.", "At Pd1, Pd2, Pd3, Te1 and Te2, a coarser mesh of k-points may change the gradient by up to a quarter, or by 0.04 × 10²¹ V/m² where it is small."]}, "run_times": {"this_property": ["Our DFT code, r²SCAN+rVV10 single point with electric field gradients (10 atoms, 12×12×12 k-mesh): 2.4 min on 16 vCPUs (Intel Xeon).", "Our DFT code, r²SCAN+rVV10 single point with electric field gradients on a coarser k-mesh as a check (10 atoms, 9×9×9 k-mesh): 73 s on 4 vCPUs (Intel Xeon).", "Our DFT code, r²SCAN+rVV10 single point (10 atoms, 7×7×7 k-mesh): 15 s on 16 vCPUs (AMD EPYC).", "Together these used 47 vCPU-minutes."]}}